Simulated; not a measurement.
{"formula": "RbBeF3", "space_group": "P2_12_12_1", "property": "piezoelectric response", "method": {"name": "r²SCAN, from the Berry phases and stresses of strained cells, the Born charges and the vibrations at Γ, at 0 K", "program": "dft", "known_error": "In our tests of r²SCAN on three crystals like wurtzite, d₃₃ was 2 to 20% from the measured one, and a soft crystal's coefficients, or those whose electrons' and atoms' parts largely cancel, can be much further off."}, "notes": ["The coefficients are the independent ones of one domain, in Voigt's notation, with x along a and y in the plane of a and b. e is for a held strain, and d for a free crystal. Both change sign in the inverted crystal.", "The remaining notes are on the crystal's structure and ground state.", "The gap of a halide in r²SCAN is typically 25 to 35% too narrow, by our tests."], "caution": "Some of these results are doubtful; see the notes after them.", "values": {"largest_longitudinal_e_C_per_m2": null, "largest_longitudinal_d_pC_per_N": null, "largest_shear_d_pC_per_N": null, "size_of_hydrostatic_d_pC_per_N": null, "largest_longitudinal_g_mV_m_per_N": null, "largest_thickness_coupling_k2_percent": null, "largest_shear_thickness_coupling_k2_percent": null, "largest_clamped_film_e31f_C_per_m2": null, "largest_harvesting_figure_GPa": null, "e_C_per_m2": null, "d_pC_per_N": null}, "structure": {"cell": {"a": 4.612, "b": 5.71, "c": 12.288}, "sites": [["Rb", "4a", 0.2285, 0.1934, 0.3577], ["Be", "4a", 0.1679, 0.7869, 0.57], ["F", "4a", 0.1705, 0.2761, 0.9593], ["F", "4a", 0.2312, 0.6016, 0.6546], ["F", "4a", 0.237, 0.0366, 0.6018]], "relaxed_in": "r²SCAN", "starting_structure": "a calculated one from the Materials Cloud three-dimensional crystals database, as copied in the data set Massive Atomic Diversity"}, "ground_state": {"method": "r²SCAN", "program": "dft", "energy_above_hull_meV_per_atom": 0, "magnetic_order": "none"}, "notes_on_the_results": {"notes": ["The numbers that follow are only as calculated, and are too unsure to count as results. A small error in the forces would change the coefficients e by more than a quarter, mostly through the vibration at 20 cm⁻¹. That vibration's kinetic energy is 51% Rb and 44% F.", "Piezoelectric stress coefficients, with x along a and y in the plane of a and b: e₁₄ = −0.02, e₂₅ = 0.01 and e₃₆ = −0.79 C/m². Strain coefficients, for a free crystal, as calculated but too unsure to count: d₁₄ = −2.6, d₂₅ = 1.0 and d₃₆ = −37.4 pC/N.", "Elastic constants, with the atoms free and no field: C₁₁ = 53.9, C₁₂ = 22.8, C₁₃ = 13.0, C₂₂ = 43.6, C₂₃ = 14.4, C₃₃ = 18.0, C₄₄ = 7.0, C₅₅ = 8.3 and C₆₆ = 21.0 GPa.", "The longitudinal e is largest in size along (x, y, z) = (0.58, 0.58, 0.58), at −0.31 C/m². Of that, 0.00 comes from the electrons with the atoms held, and −0.31 from the atoms' shifts, to which the vibration at 20 cm⁻¹ (51% Rb and 44% F, by kinetic energy) gives −0.23.", "The coupling k² of a plate's longitudinal thickness vibration is too unsure to count as a result, since a strain or a vibration is so soft that a small error in its stiffness would change it by more than a quarter. A shear thickness vibration's k² is too unsure to count as a result, since a small error in the forces would change it by more than a quarter.", "A clamped film's transverse coefficient e₃₁,f is too unsure to count as a result, since a small error in the forces would change it by more than a quarter.", "The strain coefficients d are too unsure to count one by one, since together they would change by more than a quarter with C₁₁, C₂₂, … C₆₆ each 1 GPa stiffer and the vibrations stiffer by their likely error. Most of that change comes from the vibrations, the lowest of which is at 20 cm⁻¹. So stiffened, the largest longitudinal d would be 3.7 pC/N, a plate's largest voltage coefficient g would be 64.7 mV m/N and the largest shear coefficient would be 17.1 pC/N. The crystal isn't polar, so an equal pressure on all sides gives no polarisation.", "Those oversensitive figures came out as follows: the longitudinal k² 3.5%, the shear k² 10.2%, e₃₁,f 0.79 C/m², e₃₁,f²/ε 3.7 GPa, the largest longitudinal d 7.5 pC/N, a plate's largest g 98.6 mV m/N and the largest shear coefficient 37.4 pC/N.", "The lowest vibration at Γ, at 20 cm⁻¹, is too near zero to tell whether the crystal would distort."]}, "run_times": {"this_property": ["r²SCAN DFPT Γ-point phonons, permittivity and Born charges with their ground state (20 atoms, 36 k-points, further k-points of its own for the field's response): 32 s on 16 vCPUs (AMD EPYC).", "r²SCAN single point with Berry-phase polarisation, 7 runs (20 atoms, 60 k-points): 19 to 25 s each on 4 vCPUs (AMD EPYC), summing to 2.6 min.", "Together these used 19 vCPU-minutes."]}}